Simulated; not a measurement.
{"step": "CH3OH* → CH2OH* + H*", "covered_by": "hfac*, 3 in the cell, or 1.9 a nm²", "abbreviations": {"hfac": "hexafluoroacetylacetonate, C5HO2F6"}, "face": "Ir(111)", "about": "Part of a network of reactions for the thermal atomic layer deposition of Ir on itself. The slab was cut from the crystal at rev-vdW-DF2's lattice (a = 3.859 Å), and is 11.1 Å thick, with its lowest 67% of atoms held. In rev-vdW-DF2's tests of this slab with Cl, CO and an adatom, a finer k-mesh than the energies' moved an energy of adsorption by up to 0.02 eV (1.0%), a wider cell (where the site was the same) by 0.05 eV (2.3%), and more held layers by 0.06 eV (2.9%), where the percentages are of those energies' mean size.", "method": "Plane-wave PAW DFT in our DFT code. rev-vdW-DF2 made the structures and vibrations, from starts that learned potentials proposed, and r²SCAN+rVV10, optB88-vdW and RPBE are single points on those structures. optB88-vdW is close kin to rev-vdW-DF2, so their agreement shows little. RPBE has no dispersion, so it binds large fragments too weakly, to the slab and to each other. A star marks what is adsorbed. Energies are electronic, with no zero-point energy unless they say so. PET-MAD ran with D3 dispersion. The slab is Ir150, with its lowest 100 atoms held, in a cell of 1.61 nm² by 30 Å, with a dipole correction. Its k-mesh is 2×2 shifted for structures and 3×3 shifted for energies, which are extrapolated from a Gaussian smearing of 0.2 eV. Each energy had a search for lower electronic states. rev-vdW-DF2's also tested for a magnet, and the other methods have spin only where it found one. In a bond or a structure the slab's atoms are marked (s) and the layer's (l), and z is from the slab's highest atom under the layer alone. Atoms count as bonded within 1.22 times the sum of their covalent radii plus 0.1 Å, and hollows of different stacking aren't told apart. Wavenumbers are with the slab held still, so by the reduced mass the stretch of a bond to one of its atoms is too low, by up to about half where that atom is much the lighter. The layer is held still too, so the stretch of a heavy atom's bond to one of its light atoms can be several times too low. The layer's copies are spectators, and whatever the equation names is added to them. Every structure has that same count, which stay whole on the slab but are arranged anew, and its energy is taken against the layer alone, as its own search arranged it, which needn't be the lowest way. What is added can squeeze the spectators into the rest of a small cell, which can cost more than on a wide face at this coverage. Only a metal atom that is added, bare or in a complex, may bond to spectators, and not if one of its ligands is their like. Any other bond to one counts as another species, and so as another step. Whether such a layer would form, or last at a process's temperature, isn't tested here. Each reactant and product is at its lowest found, in a cell of its own with the whole layer.", "the_layer_alone_in_rev-vdW-DF2": {"copies_by_their_bonds": {"C to 1 Ir (×2); O to 1 Ir (×2)": 3}}, "search": "The learned potential PET-MAD began 18 scans and 40 guesses with the bonds half made, tried tops in 112 further arrangements of the spectators, and refined the lowest. DFT tried 3 of its lowest paths, and a lower one may exist. Moves between sites, of the spectators too, are taken to be faster than the step.", "known_errors": ["Against 15 barriers of small molecules on Ru, Rh, Ir and NiAl, derived from measurements (three are those of functionals that match molecular beams, one of them RPBE), the mean absolute error was 0.41 eV (46% of the mean size) in rev-vdW-DF2, 0.50 (55%) in r²SCAN+rVV10, 0.35 (39%) in optB88-vdW and 0.16 (18%) in RPBE. On average rev-vdW-DF2 put the 7 from the gas 0.56 eV (77%) too low, the 5 splittings on the surface 0.29 eV (31%) too low and the 3 recombinations 0.28 eV (22%) too high. In rev-vdW-DF2, 29 differences between them of over 0.2 eV (0.87 on average) were 58% off, and 86% had the right sign. So rev-vdW-DF2 missed our pass mark (0.2 eV and 25%, with differences under 50% off and 85% right in sign). RPBE met it. Trends between faces are barely tested. No measured case had a halogen, a precursor or a large ligand, or was on Mo or a silicide.", "That check is of clean faces. Among spectators only two values were checked, water's binding among O on Ru and CO's barrier to burning among O on Rh (with 0.44 of a layer, against the measured 0.5), and the mean absolute error was 0.18 eV (20% of the mean size) in rev-vdW-DF2, 0.33 (37%) in r²SCAN+rVV10, 0.18 (21%) in optB88-vdW and 0.27 (30%) in RPBE. These are too few for a pass.", "A lower arrangement may exist. A fragment that is no step's reactant has seldom had such a start.", "Of 161 random states and tops on covered faces, a search twice as long from another seed found one lower by over 0.1 eV for 29 (18%), by 1.12 eV at most, and only a higher one for 25. It found one for 1 of the 2 that had none.", "In 14 random cases with no spin in the narrower cells, VASP's r²SCAN+rVV10 gave the saddles' heights over their two ends within 0.008 eV of this program's on average (1.0% of their mean size), and 0.04 eV at worst."], "outcome": "The top is a saddle that was converged on DFT's forces, with a negative curvature along its mode. DFT relaxations from its two sides gave the structures before and after it. Those could stop at 0.05 eV/Å, so either may be a shelf and no true minimum.", "top_above_the_reactants_eV": {"covered": {"rev-vdW-DF2": 0.95, "r²SCAN+rVV10": 0.98, "optB88-vdW": 1.03}, "clean": {"rev-vdW-DF2": 0.72, "r²SCAN+rVV10": 0.75, "optB88-vdW": 0.81, "RPBE": 0.75}}, "top_above_the_free_molecule_eV": {"covered": {"rev-vdW-DF2": 0.03, "r²SCAN+rVV10": -0.24, "optB88-vdW": 0.03, "RPBE": 1.24, "range": "1.48 eV, 384% of their mean size (0.27 eV without RPBE)", "signs": "differ, but only by RPBE's"}, "clean": {"rev-vdW-DF2": 0.02, "r²SCAN+rVV10": -0.15, "optB88-vdW": 0.08, "RPBE": 0.71}}, "top_above_the_products_eV": {"covered": {"rev-vdW-DF2": 0.9, "r²SCAN+rVV10": 0.98, "optB88-vdW": 0.89, "RPBE": 0.84, "range": "0.14 eV, 16% of their mean size (0.09 eV without RPBE)"}, "clean": {"rev-vdW-DF2": 0.95, "r²SCAN+rVV10": 1.07, "RPBE": 0.76}}, "reaction_energy_eV": {"covered": {"rev-vdW-DF2": 0.04, "r²SCAN+rVV10": 0.0, "optB88-vdW": 0.14, "signs": "too near zero to tell"}, "clean": {"rev-vdW-DF2": -0.22, "r²SCAN+rVV10": -0.32, "optB88-vdW": -0.16, "RPBE": -0.01}}, "rise_of_the_top_from_the_clean_face_eV": {"rev-vdW-DF2": 0.01, "r²SCAN+rVV10": -0.09, "optB88-vdW": -0.05, "RPBE": 0.53, "range": "0.62 eV, 365% of their mean size (0.10 eV without RPBE)", "signs": "differ, but only by RPBE's"}, "rates": {"about": "By transition-state theory, at kT/h over the highest in free energy of the top and the two sides, with no tunnelling, diffusion or count of equivalent paths. Where two fragments meet, a constant is per site, and is to be multiplied by both coverages. The adsorbate's atoms vibrate harmonically on a rigid slab, with imaginary modes and those under 50 cm⁻¹ raised to that, which understates the entropy of what is loosely bound. They leave out the layer's own vibrations and the entropy of its arrangements.", "°C": [200, 300, 400], "forward": {"rev-vdW-DF2_zero_point_change_to_the_top_eV": -0.14, "rev-vdW-DF2_prefactor_over_the_top_at_300_°C_per_s": "1.6e+12", "log10_rate_constant_per_s": {"rev-vdW-DF2": [3.6, 5.1, 6.2], "r²SCAN+rVV10": [3.2, 4.8, 5.9], "optB88-vdW": [2.7, 4.4, 5.6], "RPBE": [3.4, 4.9, 6.1], "range": [0.9, 0.7, 0.6], "range_without_RPBE": [0.9, 0.7, 0.6]}}, "backward": {"rev-vdW-DF2_zero_point_change_to_the_top_eV": -0.05, "rev-vdW-DF2_prefactor_over_the_top_at_300_°C_per_s": "2.3e+13", "log10_rate_constant_per_s": {"rev-vdW-DF2": [4.2, 5.9, 7.0], "r²SCAN+rVV10": [3.4, 5.2, 6.4], "optB88-vdW": [4.3, 6.0, 7.1], "RPBE": [4.9, 6.4, 7.5], "range": [1.5, 1.2, 1.1], "range_without_RPBE": [0.9, 0.8, 0.7]}}, "from_the_gas": {"about": "Of an ideal gas that is trapped at every collision, and then either leaves or takes this step, on 15 sites a nm². It assumes a free way to where the path begins, which may be a ready hole in the layer, so the real chance may be orders of magnitude lower.", "collisions_per_site_and_s_at_10_Pa": [14000.0, 13000.0, 12000.0], "log10_chance_per_collision_if_the_way_in_is_free": {"rev-vdW-DF2": [-4.4, -4.3, -4.3], "r²SCAN+rVV10": [-1.5, -2.0, -2.3], "optB88-vdW": [-4.4, -4.4, -4.3], "RPBE": [-17.2, -15.0, -13.3], "range": [15.7, 13.0, 11.0], "range_without_RPBE": [2.9, 2.4, 2.0]}}}, "in_rev-vdW-DF2": {"apart": {"CH3OH*": "O to 1 Ir", "CH2OH*": "C to 1 Ir; O to 1 Ir", "H*": "H to 1 Ir"}, "along_the_path": {"before": {"eV_against_the_top_on_the_structures_mesh": -0.98, "parting_C1–H3_Å": 1.1, "bonded": "O to 1 Ir"}, "top": {"eV_against_the_top_on_the_structures_mesh": 0.0, "parting_C1–H3_Å": 1.47, "bonded": "C to 1 Ir; H to 1 Ir; O to 1 Ir"}, "after": {"eV_against_the_top_on_the_structures_mesh": -0.83, "parting_C1–H3_Å": 2.65, "bonded": "C to 1 Ir; H to 3 Ir; O to 1 Ir"}}, "at_the_top": {"bonds_to_the_slab_Å": {"C1–Ir(s)": [2.36], "H3–Ir(s)": [1.64], "O5–Ir(s)": [2.19]}, "own_bonds_Å": {"C1–H2": 1.09, "C1–H4": 1.1, "C1–O5": 1.43, "O5–H6": 1.0}, "bader_charge_e": 0.19, "bader_charges_e": {"C1": 0.37, "H2": 0.1, "H3": 0.04, "H4": 0.09, "O5": -1.02, "H6": 0.62}, "work_function_eV": {"the_layer_alone": 6.14, "with_it": 5.78}, "wavenumbers_cm-1": "740i 137 179 234 277 327 588 779 841 916 1153 1221 1316 1399 2068 2958 3067 3104", "to_the_nearest_spectators_Å": ["H6–O(l) 1.86", "H4–F(l) 2.55", "O5–O(l) 3.21"], "structure_Å": "C1 0.00 0.00 2.26; H2 -0.11 -1.06 2.50; H3 -1.21 0.51 1.60; H4 -0.35 0.63 3.09; O5 1.39 0.27 2.04; H6 1.65 1.22 2.23; Ir(s) -0.89 0.02 0.08; Ir(s) 1.79 0.01 -0.10; O(l) 2.74 2.68 1.85; F(l) -2.32 1.53 4.42; O(l) 4.60 0.24 1.98"}}, "notes": ["Some of the clean face's values are from a cell of another width.", "In RPBE the reactant lies above the free molecule at this structure, so barriers and rates from that state mean little there."], "doubts": ["The barrier to getting through the layer from the gas has no estimate here, and may be what limits this step."], "run_times": ["a search for a fragment's layers with the learned potential PET-MAD (234 atoms): 5,997 s on 16 vCPUs (AMD EPYC).", "anneals by molecular dynamics, and relaxations with a learned potential, and not DFT (192 atoms): 169 s on one shared H100.", "relaxations with a learned potential, and not DFT (192 atoms): 3 s on one shared H100.", "rev-vdW-DF2 relaxation of a slab in our DFT code, 4 runs (192 atoms): 476 to 725 s each on 16 vCPUs (AMD EPYC).", "a run of our DFT code that needed more memory, 3 runs (192 to 198 atoms): 316 to 481 s each on 16 vCPUs (AMD EPYC).", "a run of our DFT code that needed more memory (192 atoms): 1,212 s on 32 vCPUs (AMD EPYC).", "rev-vdW-DF2 single point on a slab in our DFT code, with a search for lower electronic states (192 atoms): 1,584 s on 60 vCPUs (Intel Xeon).", "a search for a fragment's poses with the learned potential PET-MAD (156 atoms): 362 s on 16 vCPUs (AMD EPYC).", "a search for a step's saddles with the learned potential PET-MAD, 2 runs (156 to 198 atoms): 2,653 to 3,658 s each on 16 vCPUs (AMD EPYC, Intel Xeon).", "a search for a fragment's poses among spectators with the learned potential PET-MAD (198 atoms): 1,275 s on 16 vCPUs (AMD EPYC).", "rev-vdW-DF2 search for a saddle and its ends in our DFT code, with the learned potential PET-MAD choosing the steps (198 atoms): 3,236 s on 16 vCPUs (AMD EPYC).", "rev-vdW-DF2 single point on a slab in our DFT code, with a search for lower electronic states, 2 runs (192 to 198 atoms): 774 to 1,171 s each on 32 vCPUs (AMD EPYC).", "r²SCAN+rVV10 single point on a slab in our DFT code, with a search for lower electronic states, 2 runs (192 to 198 atoms): 1,039 to 1,615 s each on 16 vCPUs (AMD EPYC, Intel Xeon).", "optB88-vdW single point on a slab in our DFT code, with a search for lower electronic states, 2 runs (192 to 198 atoms): 355 to 357 s each on 16 vCPUs (AMD EPYC, Intel Xeon).", "RPBE single point on a slab in our DFT code, with a search for lower electronic states, 2 runs (192 to 198 atoms): 239 to 304 s each on 16 vCPUs (AMD EPYC).", "rev-vdW-DF2 single point on a slab in our DFT code, with a search for lower electronic states (192 atoms): 203 s on 16 vCPUs (AMD EPYC).", "rev-vdW-DF2 force constants of an adsorbate by finite differences in our DFT code (198 atoms): 2,057 s on 16 vCPUs (AMD EPYC)."]}